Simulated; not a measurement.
{"formula": "Ca4AuSnN2", "space_group": "Amm2", "property": "optical response and colour of a metal", "method": {"name": "r²SCAN", "program": "dft", "known_error": "In our tests on 21 metals, its reflectance near 633 nm missed the measured one by 4 percentage points in the median, but by 19 to 28 in copper, TiN and AuAl₂, and in an earlier test by 38 in VN."}, "notes": ["The spectrum is that of independent particles, without local fields or spin–orbit coupling. The free electrons' damping isn't calculated, but taken as 0.1 eV. The transitions between bands are smeared by 0.1 eV, and their lifetimes, which would smooth peaks and dips, are left out.", "A reflectance is a flat surface's at normal incidence, and the colour is that of its mirror reflection in daylight. They and ε are means over polarisations. The film is free-standing and has that mean ε, and the sunlight is AM1.5G. The sphere is far smaller than the wavelength, and a value for a range is a mean over photon energy. The dip is the lowest clear local minimum from 390 to 750 nm, and its place is only rough.", "The lowest plasmon is taken as the first energy at which ε₁ rises through zero with an ε₂ under 2, or under 5 if that zero is sharp. The strongest peak of energy loss can lie far higher. Over 8 eV ε₁ often grazes zero, so the plasmon can be many eV wide, and another zero could have counted. Its energy hasn't been tested against measurement."], "structure": {"cell": {"a": 4.931, "b": 3.543, "c": 19.208}, "sites": [["Ca", "2a", 0, 0, 0], ["Ca", "2a", 0, 0, 0.1676], ["Ca", "2b", 0.5, 0, 0.3959], ["Ca", "2b", 0.5, 0, 0.5648], ["Au", "2a", 0, 0, 0.8105], ["Sn", "2b", 0.5, 0, 0.7498], ["N", "2a", 0, 0, 0.5843], ["N", "2b", 0.5, 0, 0.9785]], "relaxed_in": "r²SCAN", "starting_structure": "a calculated one from the Open Quantum Materials Database"}, "values": {"unscreened_plasma_energy_of_free_electrons_eV": 3.03, "least_unscreened_plasma_energy_over_polarisations_eV": 0.71, "polarisation_of_plasmon_and_onset": "along b", "lowest_plasmon_eV": 10.94, "interband_onset_eV": 0.54, "reflectance_percent": {"450 nm": 38, "550 nm": 30, "633 nm": 29, "650 nm": 29}, "permittivity_at_633_nm": {"ε1": 6.2, "ε2": 7.1}, "dip_in_reflectance": {"wavelength_nm": 630, "reflectance_percent": 29}, "interband_ε2": {"0.5 eV": 0.65, "0.75 eV": 3.0, "1 eV": 11, "1.25 eV": 10, "1.5 eV": 8.4, "2 eV": 7.3, "3 eV": 7.8, "5 eV": 5.1}, "colour_CIELAB": {"L*": 63, "a*": -1, "b*": -9, "C*": 9}, "sunlight_absorbed_by_an_opaque_piece_percent": 60, "daylight_through_a_10_nm_film_percent": 44, "width_of_hyperbolic_range_eV": 0.91, "absorption_of_a_small_sphere_in_water_um2_per_um3": {"400 to 700 nm": 16, "700 to 1350 nm": 11}, "mean_interband_ε2_from_800_to_2500_nm": 7.2}, "ground_state": {"method": "r²SCAN", "program": "dft", "energy_above_hull_meV_per_atom": 37, "magnetic_order": "none"}, "notes_on_the_results": {"notes": ["The free electrons' plasma energy is 3.03 eV (2.7 along a, 4.5 along b and 0.7 along c). The plasmon is given for light polarised along b, where the crystal conducts best. That polarisation's ε₁ first rises through zero at 1.84 eV, but with an ε₂ of 3.0 that is too damped to count as a plasmon. With such a loss a zero counts only if its width is under a fifth of its energy, and this one's width is 0.53 eV. The lowest zero that is sharp, or has little loss, is the plasmon at 10.94 eV.", "Up to 8 eV, the mean ε₂ of the transitions between bands has local peaks of 13 at 1.1 eV, 12 at 2.6 eV and 8.1 at 3.6 eV. For light polarised along b, the ε₂ of the transitions between bands first reaches 1 at 0.54 eV. A clear window, in which it stays under 1 just above the plasmon, is looked for only where the plasmon lies under 5 eV.", "At 633 nm, by axis, ε is 9.7 + 11i along a, 1.4 + 2.7i along b and 7.6 + 8.0i along c. Depending on the polarisation, it reflects 38% along a, 15% along b and 33% along c, a contrast of 23 points.", "Between 0.5 and 5 eV, a small sphere of it in water absorbs with its most prominent peak at 1.68 eV, where its cross-section for each volume is 19 μm² per μm³ and ε is −2.1 + 3.9i for the polarisation that absorbs most. By 5 eV that cross-section has risen further, to 72. The sphere's plasmon needs ε₁ near −3.5 and a small ε₂.", "From 0.3 eV, the lowest energy that is looked at, to 1.21 eV the crystal is hyperbolic: ε₁ is negative for one polarisation and positive for another, and in both larger in size than ε₂. The loss matters least at 0.55 eV, where ε is −1.3 + 5.4i along a, −51 + 13i along b and 11 + 0.34i along c. Its upper end is set by the negative ε₁, and just beyond it ε is −6.3 + 6.3i along b."]}, "run_times": {"this_property": ["r²SCAN single point with independent-particle optics (8 atoms, 384 k-points, 192-point k-mesh for the optics, 111 bands, k·p interpolation between the k-points): 1.8 min on 4 vCPUs (AMD EPYC)."]}}